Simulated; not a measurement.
{"formula": "Sc6BiAs3P2", "space_group": "C2/m", "property": "electric field gradients and quadrupole couplings", "method": {"name": "r²SCAN", "program": "dft", "known_error": "In our tests on 74 crystals, 83 quadrupole couplings of various elements lay typically 10% from the measured ones, and within 25% four times in five, though small ones can be far off."}, "notes": ["The gradients are for atoms at rest. Vzz is the tensor's principal value of largest size. A coupling is the size of eQVzz/h, for the isotope's tabulated quadrupole moment Q (Stone, IAEA, INDC(NDS)-0833, 2021, and for Bi arXiv:2503.19488). A site's number counts its element's sites in the structure's order. The gradients are calculated with harder PAW data than usual, which can change the gradients at elements other than Bi by about a tenth.", "Spin–orbit coupling is left out, which can move the gradients at and beside Bi. In our tests it moved some heavy elements' by next to nothing, and Bi's in Bi₂Se₃ by over half."], "caution": "Some of these results are doubtful; see the notes after them.", "structure": {"cell": {"a": 16.956, "b": 3.885, "c": 7.84, "beta": 102.9}, "sites": [["Sc", "4i", 0.1703, 0, 0.58], ["Sc", "4i", 0.1759, 0, 0.0961], ["Sc", "4i", 0.4955, 0, 0.7281], ["Bi", "2a", 0, 0, 0], ["As", "2c", 0, 0, 0.5], ["As", "4i", 0.3363, 0, 0.1683], ["P", "4i", 0.3315, 0, 0.6633]], "relaxed_in": "r²SCAN", "starting_structure": "a calculated one from the Alexandria database"}, "values": {"sites": {"Sc1": {"Vzz_1e21_V_per_m2": -0.21, "asymmetry": 0.27, "isotope": "45Sc", "quadrupole_coupling_size_MHz": 1.12, "highest_NQR_line_MHz": 0.239}, "Sc2": {"Vzz_1e21_V_per_m2": -0.9, "asymmetry": 0.02, "isotope": "45Sc", "quadrupole_coupling_size_MHz": 4.78, "highest_NQR_line_MHz": 1.02}, "Sc3": {"Vzz_1e21_V_per_m2": 0.76, "asymmetry": 0.07, "isotope": "45Sc", "quadrupole_coupling_size_MHz": 4.04, "highest_NQR_line_MHz": 0.866}, "Bi": {"Vzz_1e21_V_per_m2": -9.38, "asymmetry": 0.82, "Vzz_axis": "at 45° to its shortest bond (to Sc)", "isotope": "209Bi", "quadrupole_coupling_size_MHz": 95.7, "highest_NQR_line_MHz": 15.1}, "As1": {"Vzz_1e21_V_per_m2": 3.9, "asymmetry": 0.17, "isotope": "75As", "quadrupole_coupling_size_MHz": 29.3, "highest_NQR_line_MHz": 14.7}, "As2": {"Vzz_1e21_V_per_m2": -2.35, "asymmetry": 0.12, "isotope": "75As", "quadrupole_coupling_size_MHz": 17.7, "highest_NQR_line_MHz": 8.85}, "P": {"Vzz_1e21_V_per_m2": -0.39, "asymmetry": 0.16}}}, "ground_state": {"method": "r²SCAN", "program": "dft", "energy_above_hull_meV_per_atom": 47, "magnetic_order": "none"}, "notes_on_the_results": {"notes": ["At Bi, a coarser mesh of k-points changes the gradient by 7%.", "By Löwdin's projections, Bi's p orbital along the axis of Vzz holds 1.34 electrons, and the two across it 1.30 each on average. These counts move charge from anions to cations, so they compare only between sites with like neighbours, and to about 0.03 electron. In our tests an imbalance of under 0.2 electron followed the gradient poorly.", "At Sc1, Sc2, Sc3, As1, As2 and P, a coarser mesh of k-points may change the gradient by up to a quarter, or by 0.04 × 10²¹ V/m² where it is small.", "Where the asymmetry is near 1, Vzz's sign and axis say little."]}, "run_times": {"this_property": ["r²SCAN single point with electric field gradients, 2 runs (12 atoms, 800 eV cutoff): 34 s (405 k-points) and 48 s (768 k-points) on 16 vCPUs (AMD EPYC).", "r²SCAN single point (12 atoms, 405 k-points): 24 s on 16 vCPUs (AMD EPYC).", "Together these used 28 vCPU-minutes."]}}